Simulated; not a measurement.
{"formula": "Fe4Ni15Ir", "space_group": "P4/mmm", "property": "electric field gradients and quadrupole couplings", "method": {"name": "r²SCAN", "program": "our DFT code", "known_error": "These runs use our DFT code's usual PAW data, as the ground state did."}, "notes": ["The gradients are for atoms at rest. Vzz is the tensor's principal value of largest size. A coupling is the size of eQVzz/h, for the isotope's tabulated quadrupole moment Q (Stone, IAEA, INDC(NDS)-0833, 2021). A site's number counts its element's sites in the structure's order.", "Spin–orbit coupling is left out, which can move the gradients at and beside Ir. In our tests it moved some heavy elements' by next to nothing, and Bi's in Bi₂Se₃ by over half.", "The gradients are those of the magnetic state, whose order, uneven filling of the orbitals or slight distortion can give a site a gradient or an asymmetry that the structure's symmetry forbids. Where it makes a site's atoms differ, the largest is given. An NQR line leaves out the hyperfine field of that order, which would split it.", "The remaining notes are on the crystal's structure and ground state.", "r²SCAN puts the magnetic metals Cr, Fe and Co too low in energy beside many of their compounds, so one that has been made can seem unstable, most of all where that element is among its competing phases.", "The magnetic orders were compared without spin–orbit coupling, which is strong on Ir, and can change which is lowest.", "r²SCAN can give a metal moments that are too large, or that the real one lacks, and can choose the wrong order."], "values": {"sites": {"Fe1": {"Vzz_1e21_V_per_m2": -0.89, "asymmetry": 0.0}, "Fe2": {"Vzz_1e21_V_per_m2": -0.1, "asymmetry": 0.0}, "Ni1": {"Vzz_1e21_V_per_m2": 1.79, "asymmetry": 0.0, "isotope": "61Ni", "quadrupole_coupling_size_MHz": 7.0, "highest_NQR_line_MHz": 3.5}, "Ni2": {"Vzz_1e21_V_per_m2": 1.12, "asymmetry": 0.32, "isotope": "61Ni", "quadrupole_coupling_size_MHz": 4.4, "highest_NQR_line_MHz": 2.24}, "Ni3": {"Vzz_1e21_V_per_m2": 1.23, "asymmetry": 0.0, "isotope": "61Ni", "quadrupole_coupling_size_MHz": 4.83, "highest_NQR_line_MHz": 2.42}, "Ni4": {"Vzz_1e21_V_per_m2": 1.08, "asymmetry": 0.0, "isotope": "61Ni", "quadrupole_coupling_size_MHz": 4.22, "highest_NQR_line_MHz": 2.11}, "Ni5": {"Vzz_1e21_V_per_m2": 1.54, "asymmetry": 0.28, "isotope": "61Ni", "quadrupole_coupling_size_MHz": 6.02, "highest_NQR_line_MHz": 3.05}, "Ni6": {"Vzz_1e21_V_per_m2": 1.22, "asymmetry": 0.18, "isotope": "61Ni", "quadrupole_coupling_size_MHz": 4.79, "highest_NQR_line_MHz": 2.41}, "Ir": {"Vzz_1e21_V_per_m2": -6.38, "asymmetry": 0.0, "Vzz_axis": "along c", "isotope": "191Ir", "quadrupole_coupling_size_MHz": 126, "highest_NQR_line_MHz": 63.0}}}, "structure": {"cell": {"a": 3.531, "c": 17.675}, "sites": [["Fe", "2g", 0, 0, 0.2037], ["Fe", "2g", 0, 0, 0.4011], ["Ni", "1c", 0.5, 0.5, 0], ["Ni", "2e", 0, 0.5, 0.5], ["Ni", "2h", 0.5, 0.5, 0.2029], ["Ni", "2h", 0.5, 0.5, 0.4011], ["Ni", "4i", 0, 0.5, 0.1043], ["Ni", "4i", 0, 0.5, 0.3022], ["Ir", "1a", 0, 0, 0]], "relaxed_in": "r²SCAN", "starting_structure": "a calculated one from the Alexandria database"}, "ground_state": {"method": "r²SCAN", "program": "our DFT code", "energy_above_hull_meV_per_atom": 16, "magnetic_order": "ferromagnetic"}, "notes_on_the_results": {"notes": ["By Löwdin's projections in our DFT code, Ir's d orbitals hold 8.13 electrons, and dxy + dx²−y² − (dxz + dyz)/2 − dz² is −0.07, with z along the axis of Vzz. These counts move charge from anions to cations, so they compare only between sites with like neighbours, and to about 0.03 electron. A positive imbalance makes Vzz more positive, but uneven p orbitals, which aren't counted, often outweigh it.", "The gradient at Ir is less sure than the known error says.", "The gradient at Ni1, Ni2, Ni3, Ni4, Ni5 and Ni6 is less sure than the known error says. In our repeats of gradients over 0.3 × 10²¹ V/m² that passed our other checks, our DFT code's and VASP's sizes differed by over a quarter at 17 of 48 sites of Ni, against 4% of the sites of most other elements.", "At Fe1, Fe2, Ni1, Ni2, Ni3, Ni4, Ni5 and Ni6, a coarser mesh of k-points may change the gradient by up to a quarter, or by 0.04 × 10²¹ V/m² where it is small."]}, "run_times": {"this_property": ["Our DFT code, r²SCAN single point with electric field gradients (20 atoms, 900 k-points, spin-polarised): 91 s on 16 vCPUs (Intel Xeon).", "Our DFT code, r²SCAN single point with electric field gradients on a coarser k-mesh as a check (20 atoms, 392 k-points, spin-polarised): 5.5 min on 4 vCPUs (Intel Xeon).", "Our DFT code, r²SCAN single point (20 atoms, 1,014 k-points, spin-polarised): 4.4 min on 16 vCPUs (Intel Xeon).", "Together these used 1.9 vCPU-hours."]}}